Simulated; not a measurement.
{"formula": "AgCuP2S6", "space_group": "C2/c", "property": "Bader charges", "method": {"name": "r²SCAN, with Bader's analysis of the density", "program": "our DFT code", "known_error": "In our tests on over 100 crystals, our DFT code's and VASP's mean charges of an element differed by 0.01 e in the median, and by about 0.3 e at most, in perchlorates, where our DFT code's match a calculation with all the electrons."}, "notes": ["Sites are numbered by element in the order of the structure's list, and are given only where an element's atoms differ by 0.05 e or more.", "A Bader charge is not an oxidation state: in a salt it's usually smaller, and in an alloy it also counts how the atoms share the space.", "Our own script averages the atoms' charges, and gives any maximum of the density on a bond between two like atoms of a non-metal or metalloid to those atoms.", "The remaining notes are on the crystal's structure and ground state.", "r²SCAN puts Cu's and Ag's filled d levels too high, so such a compound's gap is typically 0.6 to 1.1 eV too narrow, and can close."], "structure": {"cell": {"a": 12.747, "b": 12.414, "c": 5.905, "beta": 115.13}, "sites": [["Ag", "4e", 0, 0.2216, 0.25], ["Cu", "4e", 0, 0.7763, 0.25], ["P", "8f", 0.2232, 0.4172, 0.2381], ["S", "8f", 0.1054, 0.0808, 0.6302], ["S", "8f", 0.1512, 0.2711, 0.1089], ["S", "8f", 0.149, 0.4473, 0.5004]], "relaxed_in": "r²SCAN", "starting_structure": "a calculated one from the Alexandria database"}, "values": {"mean_charges_e": {"Ag": 0.47, "Cu": 0.58, "P": 1.46, "S": -0.66}, "charges_of_unlike_sites_e": {"S1": -0.77, "S2": -0.7, "S3": -0.51}, "mean_basin_volumes_Å3": {"Ag": 20.1, "Cu": 14.7, "P": 11.3, "S": 25.7}}, "ground_state": {"method": "r²SCAN", "program": "our DFT code", "energy_above_hull_meV_per_atom": 88, "magnetic_order": "none"}, "run_times": {"this_property": ["Our DFT code, r²SCAN single point with Bader charges (20 atoms, 90 k-points): 17 s on 16 vCPUs (AMD EPYC)."]}}